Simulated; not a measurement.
{"formula": "Ni2Si", "space_group": "Pnma", "property": "dilute substitutional solute", "of": {"solute": "Cr"}, "method": {"name": "r²SCAN supercell, relaxed in a fixed cell and corrected for its strain", "program": "dft", "known_error": "In pure non-magnetic metals, plain r²SCAN missed 22 measured heats of solution by 0.13 eV on average and up to 0.5, 32 changes of volume by 0.6 Å³ and up to 3.8, with transition metals' the worst, and 18 bindings with a vacancy by 0.07 eV and up to 0.2, and all three heats at saturation were 0.3 to 0.7 eV too high; no compound was checked."}, "notes": ["One atom of Cr took the place of one of Ni or Si in a supercell of 72 atoms that repeats every 9.3 Å, and the atoms were relaxed in the fixed cell. Each of three unlike sites was calculated.", "No site between the atoms was calculated. Each relaxation kept its starting symmetry, so a lower form with less would have been missed. Zero-point motion and the entropy of vibrations are left out.", "An element's sites are numbered in the order in which the structure lists them."], "structure": {"cell": {"a": 4.935, "b": 3.698, "c": 7.006}, "sites": [["Ni", "4c", 0.042, 0.25, 0.2058], ["Ni", "4c", 0.1707, 0.25, 0.56], ["Si", "4c", 0.2102, 0.25, 0.8857]], "relaxed_in": "r²SCAN", "starting_structure": "a measured one from the Crystallography Open Database"}, "values": {"replaces": "Ni", "site": ["Ni", "4c", 0.042, 0.25, 0.2058], "heat_of_solution_from_its_element_eV": 0.25, "chemical_potential_of_the_replaced_atom_for_that_heat_from_its_element_eV": -0.64, "heat_of_solution_at_saturation_eV": 0.57, "change_of_volume_Å3_per_solute_atom": 4.4, "solute_moment_μB": 2.7}, "ground_state": {"method": "r²SCAN", "program": "dft", "energy_above_hull_meV_per_atom": 0, "magnetic_order": "none"}, "notes_on_the_results": {"notes": ["Its heat of solution on Ni1 is 0.25 eV, counted from antiferromagnetic bcc Cr (space group Im-3m). That is for the growth of the host that favours the solute most, with a chemical potential, counted from the element at 0 K, of −0.64 eV for Ni, in equilibrium with solid NiSi from the Materials Project. It would be 0.59 eV on Ni2 and 0.75 eV on Si, in the growth that favours each. At saturation the heat on Ni1 is 0.57 eV, with chemical potentials, counted from the elements at 0 K, of −0.07 eV for Cr and −0.38 eV for Ni, in equilibrium with solid CrNiSi from the Materials Project. The higher that is, the less dissolves. r²SCAN puts the magnetic metal Cr too low in energy beside many of its compounds, so a heat that is counted from it may be some tenths of an eV too high, above all where the solute loses its moment.", "Relaxing moves the nearest atoms: 5 Si by 0.10 Å outwards on average; 8 Ni by 0.01 Å outwards on average. By the cell's stress and the host's bulk modulus, each atom of Cr would swell the crystal by 4.4 Å³, or 41% of a mean atom's volume. For the fixed cell's strain, 0.01 eV has been taken off its energy there. The Cr has a moment of 2.72 μB. A real solute's may fluctuate or be screened, which this calculation can't show, and its size and heat depend on it.", "The whole cell has a net moment of 3.3 μB."]}, "run_times": {"this_property": ["Choice of a supercell: 2 s on 16 vCPUs (Intel Xeon).", "r²SCAN single point, 7 runs: from 42 s (12 atoms, 1,152 k-points) to 11 min (72 atoms, 192 k-points, spin-polarised) on 16 vCPUs, summing to 21 min.", "r²SCAN single point, 2 runs (72 atoms, 192 k-points, spin-polarised): 7.7 to 8.2 min each on 32 vCPUs (AMD EPYC).", "r²SCAN relaxation in a fixed cell, 9 runs (72 atoms, 24 k-points): from 88 s (5 steps) to 9.0 min (spin-polarised, 5 steps) on 16 vCPUs, summing to 30 min.", "Together these used 22 vCPU-hours.", "Its runs, timed or not, include those on the perfect crystal, but not any shared ones behind its elements' energies and its competing phases."]}}